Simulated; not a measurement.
{"formula": "Mn1.5Ca0.5SiO4", "space_group": "Pnma", "property": "random alloy", "of": {"alloy": "(Mn1-xCax)2SiO4", "x": 0.25}, "method": {"name": "r²SCAN+U (U = 1.7 eV on Mn) on a special quasirandom cell of 56 atoms, at 0 K and without the entropy of mixing; the gap is HSE06's without spin–orbit coupling, from that cell's highest filled level to its lowest empty one", "program": "The DFT code, and icet 4.0 for the arrangement", "known_error": "In our tests on eight chalcogenides of divalent manganese, HSE06 missed the measured gap by 0.3 eV on average, and was about 1 eV too narrow in the one oxide."}, "notes": ["The gap is that of one small arrangement, whose outermost levels may lie on a few atoms, so it can differ in a larger cell.", "r²SCAN+U can choose the wrong magnetic order for an end member, or give one to a crystal that really has none.", "The cell holds only 4 Ca atoms, so it is a rough stand-in for a random alloy.", "The distances are means over each shared site's 6 nearest atoms.", "Ca is spread evenly over 2 kinds of site, though real atoms may prefer one.", "The formation energy is relative to fcc Ca, Mn's fitted energy, diamond Si and O₂'s fitted energy."], "values": {"band_gap_eV": 3.93, "mixing_energy_meV_per_atom": 8.0, "interaction_parameter_eV_per_shared_site": 0.148, "formation_energy_eV_per_atom": -2.742, "net_spin_moment_μB_per_atom": 0.0, "mean_sizes_of_spin_moments_in_atomic_spheres_μB": {"Mn": 4.25}, "density_g_per_cm3": 3.81, "volume_Å3_per_atom": 12.12, "volume_above_vegards_law_percent": -0.1, "mean_nearest_neighbour_distances_Å": {"Mn–O": 2.23, "Ca–O": 2.33}}, "structure": {"cell": {"a": 10.744, "b": 6.376, "c": 4.953}, "sites": [[{"Mn": 0.75, "Ca": 0.25}, "4a", 0, 0, 0], [{"Mn": 0.75, "Ca": 0.25}, "4c", 0.2188, 0.25, 0.4878], ["Si", "4c", 0.4033, 0.25, 0.9272], ["O", "4c", 0.0444, 0.25, 0.7088], ["O", "4c", 0.4064, 0.25, 0.2544], ["O", "8d", 0.1637, 0.5447, 0.2899]], "relaxed_in": "r²SCAN+U", "starting_structure": "one between the relaxed Mn2SiO4 and Ca2SiO4, both begun in the structure of Mn2SiO4, which is a measured one from the Crystallography Open Database"}, "ground_state": {"method": "r²SCAN+U", "program": "dft", "energy_above_hull_meV_per_atom": 17}, "notes_on_the_results": {"notes": ["Among measured and predicted phases the hull is of Mn2SiO4 (Pnma) and CaMnSiO4 (Pnma), and lies 9 meV per atom below the end members in this structure, from which the mixing energy is taken.", "The cell's spins were started in the antiferromagnetic order that was found for Mn2SiO4. No other start was tried, so a lower state may exist, and a real alloy's spins may be disordered. The mixing energy is taken from each end member's own lowest state, which for Ca2SiO4 has no moments.", "The search for the arrangement kept half of the Ca atoms on the sites of each direction of spin, as a random alloy has them on average. The cell is partly ordered, since its pairs' correlations miss a random alloy's by up to 0.75, so its mixing energy may differ from a random alloy's.", "The structure is the supercell's average, in Mn2SiO4's symmetry, and the atoms lie up to 0.13 Å from its sites. A learned potential took the relaxation's first steps, and DFT finished it."]}, "run_times": {"this_property": ["The learned potential PET-OMat, first guess at the structure, which DFT may not use (28 atoms): 11 s on 4 vCPUs (Intel Xeon).", "r²SCAN+U single point, 6 runs (28 atoms, spin-polarised): from 14 s to 25 s (both of those: 36 k-points, light settings) on 4 vCPUs (AMD EPYC), summing to 1.8 min.", "r²SCAN+U single point, 37 runs (spin-polarised): from 7 s (28 atoms, 36 k-points, light settings) to 6.2 min (56 atoms, 75 k-points) on 16 vCPUs, summing to 14 min.", "r²SCAN+U relaxation, 4 runs (spin-polarised): from 12 s (28 atoms, 36 k-points, 5 steps) to 1.9 min (56 atoms, 18 k-points, 4 steps) on 16 vCPUs, summing to 3.2 min.", "r²SCAN+U single point with band energies, 4 runs (spin-polarised): from 21 s (28 atoms, 120 k-points, bands at 20 k-points) to 12 min (56 atoms, 75 k-points, bands at 97 k-points) on 16 vCPUs, summing to 21 min.", "The learned potential PET-MAD, first guess at the structure, which DFT may not use (28 atoms): 21 s on 4 vCPUs (AMD EPYC).", "r²SCAN single point, 2 runs (28 atoms, 24 k-points, spin-polarised): 20 to 27 s each on 4 vCPUs (AMD EPYC).", "r²SCAN single point (28 atoms, 108 k-points): 10 s on 16 vCPUs (Intel Xeon).", "r²SCAN relaxation, 2 runs (28 atoms): 8 s (24 k-points, 4 steps) and 10 s (18 k-points, 6 steps) on 16 vCPUs (AMD EPYC).", "r²SCAN relaxation (28 atoms, 16 k-points, 2 steps): 15 s on 4 vCPUs (AMD EPYC).", "r²SCAN single point with band energies, 2 runs (28 atoms, 108 k-points): 13 s (bands at 25 k-points) and 21 s (bands at 64 k-points) on 16 vCPUs (AMD EPYC).", "The learned potential PET-OMat, relaxations of the shaken end members, with the choice of their supercell (56 atoms): 54 s on 4 vCPUs (AMD EPYC).", "icet and the learned potential PET-OMat, search for a special quasirandom structure, and its relaxation to start DFT from, 2 runs (56 atoms): 36 to 72 s each on 4 vCPUs (AMD EPYC).", "HSE06 single point (56 atoms, 12 k-points, spin-polarised): 78 s on 32 vCPUs (Intel Xeon).", "Together these used 11 vCPU-hours.", "Its runs, timed or not, include those on its pure end members."]}}